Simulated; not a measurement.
{"title": "Ag dissolved in Ir", "series": ["Ag in elemental metals, on the host's site", "Guests in Ir, on the host's site"], "method": "Plane-wave PAW DFT in our DFT code, in a neutral periodic cell of the ideal crystal, of fixed size, at 0 K, with no zero-point energy or spin–orbit coupling. The learned potential PET-OMat-S 1.0 proposed starting structures, and gives none of the values. r²SCAN relaxed them with quicker settings: a 2×2×2 k-mesh, a smearing of 0.2 eV, coarser grids, larger cores for a host's late metals, and plane waves that fade out around 390 eV. r²SCAN's energies are single points at those structures, on a 6×6×6 mesh (interpolated from a coarser one) with that cutoff at 570 eV and a search for lower electronic and magnetic states, and are extrapolated from a smearing of 0.1 eV to none. PBEsol, RPBE and optB86b-vdW gave single points on the coarse mesh, with spin only where r²SCAN has moments and with those structures stretched to each one's own lattice, and take r²SCAN's correction for the mesh.", "definitions": "A solution energy is that of putting one guest atom in the crystal, and is positive where that costs energy. The guest comes from face-centred cubic Ag. A removed host atom joins the host. A relaxation volume is by how much the defect would swell a free crystal, from the cell's pressure. The strain energy is roughly what that swelling would take off the solution energy, and hasn't been taken off. A route's highest saddle includes the making of any vacancy, and so is its activation energy in equilibrium, along its easiest direction. Routes and sites that aren't listed aren't compared, and may be lower.", "known_errors": "These solution energies haven't been checked against measurements. In metals, solutes' activation energies by vacancies were on average 6% off the measured ones, and their differences 74%. That misses our mark for the differences. In tests, a final mesh 1.6 times as dense moved 9 solution energies by 0.03 eV on average (0.9% of their size, and 0.06 eV at most). Cells of twice the size moved 15 solution energies by 0.05 eV on average (1.4% of their size, and 0.19 eV at most). VASP in our DFT code's place moved 9 solution energies by 0.01 eV on average (0.3% of their size, and 0.03 eV at most).", "host": {"name": "Ir", "structure": "face-centred cubic", "space_group": "Fm-3m (225)", "r²SCAN lattice constants, Å": [3.845, 3.845, 3.845], "r²SCAN bulk modulus, GPa": 377, "supercell": "108 sites, at least 11.53 Å from their images"}, "sites": {"on the Ir site": {"solution energy, eV": {"r²SCAN": 1.56, "PBEsol": 1.48, "RPBE": 1.51, "optB86b-vdW": 1.44}, "agreement": "r²SCAN, PBEsol, RPBE and optB86b-vdW put it from 1.44 to 1.56 eV, a spread of 8% of r²SCAN's value.", "in r²SCAN": {"guest's nearest atoms' distances, Å": {"Ir": [2.75, 2.75, 2.75, 2.76, 2.76, 2.76, 2.76, 2.76, 2.76, 2.76, 2.76, 2.76]}, "guest's Bader charge, e": 0.2, "guest's Bader volume, Å³": 12.7, "guest's moment, μB": 0.0, "relaxation volume, Å³": 2.2, "those distances in the perfect crystal, Å": {"Ir": [2.72, 2.72, 2.72, 2.72, 2.72, 2.72, 2.72, 2.72, 2.72, 2.72, 2.72, 2.72]}, "guest's distance from the site, Å": 0.0, "largest move of a host atom, Å": 0.04, "strain energy of the fixed cell, eV": 0.0, "atoms around the guest (x y z from it, Å)": "Ir 1.95 1.95 0.00; Ir 1.95 0.00 1.95; Ir 0.00 1.95 1.95; Ir 1.95 0.00 -1.95; Ir 1.95 -1.95 0.00; Ir 0.00 1.95 -1.95; Ir -1.95 1.95 0.00; Ir 0.00 -1.95 1.95; Ir -1.95 0.00 1.95; Ir 0.00 -1.95 -1.95; Ir -1.95 0.00 -1.95; Ir -1.95 -1.95 0.00"}}}, "compared": {"each route's highest saddle over the guest on its lowest site, eV": {"by vacancies": {"r²SCAN": 4.02, "PBEsol": 4.35, "RPBE": 3.68, "optB86b-vdW": 4.08}}}, "run_times": ["r²SCAN relaxation of the perfect supercell, in our DFT code (108 atoms): 62 s on 16 vCPUs (AMD EPYC).", "r²SCAN single points at the full cutoff, on the fine mesh with a search for lower electronic states, and on the coarse mesh, in our DFT code, 2 runs (108 atoms): 1,034 to 1,476 s each on 16 vCPUs (AMD EPYC).", "single points in PBEsol, RPBE, optB86b-vdW, in our DFT code, 2 runs (108 atoms): 226 to 437 s each on 8 vCPUs (AMD EPYC).", "relaxations of a reference crystal or molecule in each functional, in our DFT code, 4 runs (1 to 4 atoms): 8 to 23 s each on 8 vCPUs (AMD EPYC).", "a search for single sites' forms with the learned potential PET-OMat-S 1.0, which only proposes structures (108 atoms): 54 s on 4 vCPUs (AMD EPYC).", "r²SCAN relaxations of one site, in our DFT code (108 atoms): 108 s on 8 vCPUs (AMD EPYC)."]}